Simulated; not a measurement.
{"formula": "V5Pd", "space_group": "Cmmm", "property": "magnetic ground state among collinear orders", "method": {"name": "r²SCAN", "program": "dft", "known_error": "On metals of V to Ni other than oxides and halides in our tests, it told rightly whether a magnet has a net moment or is an antiferromagnet in 82 of 96, made strong magnets' net moments 14% too large on average, and gave moments to 13 of 22 that have no magnetic order. Its competing phases and elements may have used any of our builds. Put on one zero, their energies agreed within 0.13 meV per atom in nine of ten, but about one magnetic run in fifty ended in another state."}, "notes": ["The moments are spins alone, and a site's is that within a sphere whose radius is about 0.4 of its atom's shortest bond.", "A label such as V1 counts that element's sites, in the structure's order.", "Plain r²SCAN's moments in the antiferromagnetic metals that we tested were about right where the measured ones are large, but 1 to 2 μB too high where those are about 2 μB or less. Plain r²SCAN also gives moments, small or large, to many metals that have no magnetic order."], "caution": "Some of these results are doubtful; see the notes after them.", "values": {"magnetic_order": "antiferromagnetic", "kind_of_order_is_decided_in_this_method": true, "net_moment_μB_per_formula_unit": 0.0, "site_moments_μB": {"V1": [1.03, -1.03], "V2": [0.05, -0.05], "V3": [0.57, -0.57], "Pd": [0.06, -0.06]}, "list_of_orders": [{"order": "the ground state's order (spins opposed in all of the V1–V3 pairs at 2.51 Å, none of the V1–V1 pairs at 3.00 Å, none of the V3–V3 pairs at 3.00 Å and all at 3.03 Å)", "energy_meV_per_magnetic_atom": -2.2}, {"order": "spins opposed in all of the V1–V3 pairs at 2.51 Å, half of the V1–V1 pairs at 3.00 Å and all of the V3–V3 pairs at 3.03 Å (0.3 to 0.6 μB on only 2/5 of the V)", "energy_meV_per_magnetic_atom": -1.3}, {"order": "spins opposed in all of the V2–V2 pairs at 2.83 Å and all of the V1–V1 pairs at 3.00 Å (0.3 μB on only 3/5 of the V)", "energy_meV_per_magnetic_atom": -0.3}, {"order": "no moments", "energy_meV_per_magnetic_atom": 0}]}, "structure": {"cell": {"a": 4.349, "b": 12.336, "c": 3.035}, "sites": [["V", "2a", 0, 0, 0], ["V", "4i", 0, 0.3243, 0], ["V", "4j", 0, 0.166, 0.5], ["Pd", "2c", 0.5, 0, 0.5]], "relaxed_in": "r²SCAN", "starting_structure": "a calculated one from the Open Quantum Materials Database"}, "ground_state": {"method": "r²SCAN", "program": "dft", "energy_above_hull_meV_per_atom": 23}, "notes_on_the_results": {"notes": ["By their coarse meshes of k-points, the list's energies can be several meV off.", "The crystal lies 23 meV per atom above another structure of this formula, one built by analogy with a form of V₅Mn, in space group C2/m.", "Spins are opposed in all of the V1–V3 pairs at 2.55 Å and in all of the V3–V3 pairs at 3.00 Å. The spins form alternating (010) layers, 2.1 Å apart. Only some starts reach its moments, and DFT often gives such a metal moments that the real one lacks, so this one's may not be real.", "This is the lowest state found from ten collinear starts. The list's distances and energies, per magnetic atom, are from rougher runs with fewer k-points, on the structure relaxed from parallel spins. With the two compared states relaxed and with the full k-points, this state lies 6.4 meV per magnetic atom below the state without moments. The list leaves out further states, from −0.2 up. The atoms that count as magnetic here are 3/5 of the V."]}}